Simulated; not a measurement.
{"series": "A free film of a compound in the phase polar orthorhombic (Pca2₁) with (111) faces, 5 layers of cations thick, in a 1×2 cell, at its crystal's own lattice, with 1 × (OH⁻ added on the polarisation's positive face and H⁺ added on its negative one) in the cell", "what_changes": "the compound", "about": "These values are gathered from the members' own records, and the series may have further members that aren't given here. A pair of members is compared in the methods that have both. The methods disagree on it if two put it in opposite orders, each by more than any stated margin, and it's otherwise too close to tell if one is within that margin. Signs are counted likewise. A percentage is null where the mean size is within the margin. Agreement between methods doesn't show that they're right.", "quantities": [{"quantity": "the film's energy over the compound's usual crystal, against free H2O at 0 K, in meV per cation", "methods_and_checks": ["Single points, in VASP unless another code is named, on r²SCAN+rVV10 structures that the learned potential PET-MAD searched, at 0 K with static nuclei. One-shot HSE06 is HSE06's energy and levels on r²SCAN+rVV10's orbitals, without self-consistency. It hasn't been checked against measurements. A search with twice the effort, from another seed, found a lower form, by over 0.02 J/m², in 3 of 34 films with an ending or moved ions that keep their phase. The largest gain was 0.09 J/m², or 8% of their mean surface energy. The records give the forms so found, but a film with no such start may have missed as much."], "members": [{"member": "HfO2", "note": "Its faces have over 11 μC/cm² of uncancelled charge.", "r²SCAN+rVV10": 462.0, "r²SCAN": 410.9, "PBEsol": 390.2, "LDA": 437.8, "one-shot HSE06": 388.9}, {"member": "ZrO2", "note": "Its faces have over 11 μC/cm² of uncancelled charge.", "r²SCAN+rVV10": 421.5, "r²SCAN": 373.4, "PBEsol": 364.3, "LDA": 409.5, "one-shot HSE06": 363.2}, {"member": "Hf0.5Zr0.5O2", "note": "Its faces have over 11 μC/cm² of uncancelled charge.", "r²SCAN+rVV10": 439.2, "r²SCAN": 389.6, "PBEsol": 375.5, "LDA": 421.9, "one-shot HSE06": 374.2}], "agreement": {"margin": 3.0, "all methods": {"on_each_member's_sign": {"agree": 3, "disagree": 0}, "on_each_pair's_order": {"agree": 3, "disagree": 0}}, "r²SCAN against r²SCAN+rVV10": {"on_each_member's_sign": {"agree": 3, "disagree": 0}, "on_each_pair's_order": {"agree": 3, "disagree": 0}, "mean_difference": -49.6, "mean_absolute_difference_as_percent_of_the_mean_size": 11.2, "mean_absolute_difference_in_changes_between_members_as_percent_of_their_mean_size": 7.4}, "PBEsol against r²SCAN+rVV10": {"on_each_member's_sign": {"agree": 3, "disagree": 0}, "on_each_pair's_order": {"agree": 3, "disagree": 0}, "mean_difference": -64.2, "mean_absolute_difference_as_percent_of_the_mean_size": 14.6, "mean_absolute_difference_in_changes_between_members_as_percent_of_their_mean_size": 36.0}, "LDA against r²SCAN+rVV10": {"on_each_member's_sign": {"agree": 3, "disagree": 0}, "on_each_pair's_order": {"agree": 3, "disagree": 0}, "mean_difference": -17.8, "mean_absolute_difference_as_percent_of_the_mean_size": 4.0, "mean_absolute_difference_in_changes_between_members_as_percent_of_their_mean_size": 30.1}, "one-shot HSE06 against r²SCAN+rVV10": {"on_each_member's_sign": {"agree": 3, "disagree": 0}, "on_each_pair's_order": {"agree": 3, "disagree": 0}, "mean_difference": -65.5, "mean_absolute_difference_as_percent_of_the_mean_size": 14.8, "mean_absolute_difference_in_changes_between_members_as_percent_of_their_mean_size": 36.5}}}, {"quantity": "the film's gap, in eV", "methods_and_checks": ["Single points, in VASP unless another code is named, on r²SCAN+rVV10 structures that the learned potential PET-MAD searched, at 0 K with static nuclei. One-shot HSE06 is HSE06's energy and levels on r²SCAN+rVV10's orbitals, without self-consistency. The crystals' ionisation energies in HSE06, one-shot or self-consistent, against 9 from photoemission on oxides and GaN: 7% off on average (our mark is 10%), and 3 are too large in size; the changes between them are 71% off (mark 50%), and 24 of 27 go the right way. This missed our marks. A search with twice the effort, from another seed, found a lower form, by over 0.02 J/m², in 3 of 34 films with an ending or moved ions that keep their phase. The largest gain was 0.09 J/m², or 8% of their mean surface energy. The records give the forms so found, but a film with no such start may have missed as much. With hydrogen on the faces, the levels depend on which of several nearly tied arrangements is lowest. In 33 of our first 94 watered films with several forms, those within 0.1 eV of each other differed by over 0.5 eV in the vacuum's step, and by up to 1.9 eV, or 30% of an ionisation energy. One-shot gaps are wider than self-consistent ones by 10% in TiO2, 32% in CeO2, and within 5% of them in our other compounds that had both."], "members": [{"member": "HfO2", "note": "Its faces have over 11 μC/cm² of uncancelled charge.", "r²SCAN+rVV10": 3.75, "one-shot HSE06": 4.99}, {"member": "ZrO2", "note": "Its faces have over 11 μC/cm² of uncancelled charge.", "r²SCAN+rVV10": 3.5, "one-shot HSE06": 4.7}, {"member": "Hf0.5Zr0.5O2", "note": "Its faces have over 11 μC/cm² of uncancelled charge.", "r²SCAN+rVV10": 3.53, "one-shot HSE06": 4.75}], "agreement": {"margin": 0.05, "one-shot HSE06 against r²SCAN+rVV10": {"on_each_member's_sign": {"agree": 3, "disagree": 0}, "on_each_pair's_order": {"agree": 2, "disagree": 0, "too_close_to_tell": 1}, "mean_difference": 1.22, "mean_absolute_difference_as_percent_of_the_mean_size": 34.0, "mean_absolute_difference_in_changes_between_members_as_percent_of_their_mean_size": 16.0}}}, {"quantity": "the energy of the change from the bare film, against free H2O at 0 K, in eV for each pair of charges", "methods_and_checks": ["Single points, in VASP unless another code is named, on r²SCAN+rVV10 structures that the learned potential PET-MAD searched, at 0 K with static nuclei. One-shot HSE06 is HSE06's energy and levels on r²SCAN+rVV10's orbitals, without self-consistency. It hasn't been checked against measurements. A search with twice the effort, from another seed, found a lower form, by over 0.02 J/m², in 3 of 34 films with an ending or moved ions that keep their phase. The largest gain was 0.09 J/m², or 8% of their mean surface energy. The records give the forms so found, but a film with no such start may have missed as much."], "members": [{"member": "HfO2", "note": "Its faces have over 11 μC/cm² of uncancelled charge.", "r²SCAN+rVV10": -3.082, "r²SCAN": -2.874, "PBEsol": -2.74, "LDA": -3.146, "one-shot HSE06": -2.534}, {"member": "ZrO2", "note": "Its faces have over 11 μC/cm² of uncancelled charge.", "r²SCAN+rVV10": -2.684, "r²SCAN": -2.468, "PBEsol": -2.27, "LDA": -2.746, "one-shot HSE06": -2.196}, {"member": "Hf0.5Zr0.5O2", "note": "Its faces have over 11 μC/cm² of uncancelled charge.", "r²SCAN+rVV10": -2.815, "r²SCAN": -2.62, "PBEsol": -2.489, "LDA": -2.876, "one-shot HSE06": -2.354}], "agreement": {"margin": 0.03, "all methods": {"on_each_member's_sign": {"agree": 3, "disagree": 0}, "on_each_pair's_order": {"agree": 3, "disagree": 0}}, "r²SCAN against r²SCAN+rVV10": {"on_each_member's_sign": {"agree": 3, "disagree": 0}, "on_each_pair's_order": {"agree": 3, "disagree": 0}, "mean_difference": 0.206, "mean_absolute_difference_as_percent_of_the_mean_size": 7.2, "mean_absolute_difference_in_changes_between_members_as_percent_of_their_mean_size": 5.3}, "PBEsol against r²SCAN+rVV10": {"on_each_member's_sign": {"agree": 3, "disagree": 0}, "on_each_pair's_order": {"agree": 3, "disagree": 0}, "mean_difference": 0.361, "mean_absolute_difference_as_percent_of_the_mean_size": 12.6, "mean_absolute_difference_in_changes_between_members_as_percent_of_their_mean_size": 22.1}, "LDA against r²SCAN+rVV10": {"on_each_member's_sign": {"agree": 3, "disagree": 0}, "on_each_pair's_order": {"agree": 3, "disagree": 0}, "mean_difference": -0.0623, "mean_absolute_difference_as_percent_of_the_mean_size": 2.2, "mean_absolute_difference_in_changes_between_members_as_percent_of_their_mean_size": 0.8}, "one-shot HSE06 against r²SCAN+rVV10": {"on_each_member's_sign": {"agree": 3, "disagree": 0}, "on_each_pair's_order": {"agree": 3, "disagree": 0}, "mean_difference": 0.499, "mean_absolute_difference_as_percent_of_the_mean_size": 17.4, "mean_absolute_difference_in_changes_between_members_as_percent_of_their_mean_size": 21.9}}}, {"quantity": "the vacuum's level beside the polarisation's negative face, over that beside its positive one, in eV", "methods_and_checks": ["Single points, in VASP unless another code is named, on r²SCAN+rVV10 structures that the learned potential PET-MAD searched, at 0 K with static nuclei. One-shot HSE06 is HSE06's energy and levels on r²SCAN+rVV10's orbitals, without self-consistency. It hasn't been checked against measurements. A search with twice the effort, from another seed, found a lower form, by over 0.02 J/m², in 3 of 34 films with an ending or moved ions that keep their phase. The largest gain was 0.09 J/m², or 8% of their mean surface energy. The records give the forms so found, but a film with no such start may have missed as much. With hydrogen on the faces, the levels depend on which of several nearly tied arrangements is lowest. In 33 of our first 94 watered films with several forms, those within 0.1 eV of each other differed by over 0.5 eV in the vacuum's step, and by up to 1.9 eV, or 30% of an ionisation energy."], "members": [{"member": "HfO2", "note": "Its faces have over 11 μC/cm² of uncancelled charge.", "r²SCAN+rVV10": 0.91, "r²SCAN": 0.92, "PBEsol": 0.83, "LDA": 0.83}, {"member": "ZrO2", "note": "Its faces have over 11 μC/cm² of uncancelled charge.", "r²SCAN+rVV10": 0.74, "r²SCAN": 0.74, "PBEsol": 0.67, "LDA": 0.68}, {"member": "Hf0.5Zr0.5O2", "note": "Its faces have over 11 μC/cm² of uncancelled charge.", "r²SCAN+rVV10": 0.73, "r²SCAN": 0.73, "PBEsol": 0.65, "LDA": 0.66}], "agreement": {"margin": 0.05, "all methods": {"on_each_member's_sign": {"agree": 3, "disagree": 0}, "on_each_pair's_order": {"agree": 2, "disagree": 0, "too_close_to_tell": 1}}, "r²SCAN against r²SCAN+rVV10": {"on_each_member's_sign": {"agree": 3, "disagree": 0}, "on_each_pair's_order": {"agree": 2, "disagree": 0, "too_close_to_tell": 1}, "mean_difference": 0.00333, "mean_absolute_difference_as_percent_of_the_mean_size": 0.4, "mean_absolute_difference_in_changes_between_members_as_percent_of_their_mean_size": 5.6}, "PBEsol against r²SCAN+rVV10": {"on_each_member's_sign": {"agree": 3, "disagree": 0}, "on_each_pair's_order": {"agree": 2, "disagree": 0, "too_close_to_tell": 1}, "mean_difference": -0.0767, "mean_absolute_difference_as_percent_of_the_mean_size": 9.7, "mean_absolute_difference_in_changes_between_members_as_percent_of_their_mean_size": 5.6}, "LDA against r²SCAN+rVV10": {"on_each_member's_sign": {"agree": 3, "disagree": 0}, "on_each_pair's_order": {"agree": 2, "disagree": 0, "too_close_to_tell": 1}, "mean_difference": -0.07, "mean_absolute_difference_as_percent_of_the_mean_size": 8.8, "mean_absolute_difference_in_changes_between_members_as_percent_of_their_mean_size": 11.1}}}, {"quantity": "the polar shift in the film's middle, as a percentage of the crystal's", "methods_and_checks": ["Single points, in VASP unless another code is named, on r²SCAN+rVV10 structures that the learned potential PET-MAD searched, at 0 K with static nuclei. One-shot HSE06 is HSE06's energy and levels on r²SCAN+rVV10's orbitals, without self-consistency. It hasn't been checked against measurements. A search with twice the effort, from another seed, found a lower form, by over 0.02 J/m², in 3 of 34 films with an ending or moved ions that keep their phase. The largest gain was 0.09 J/m², or 8% of their mean surface energy. The records give the forms so found, but a film with no such start may have missed as much. With hydrogen on the faces, the levels depend on which of several nearly tied arrangements is lowest. In 33 of our first 94 watered films with several forms, those within 0.1 eV of each other differed by over 0.5 eV in the vacuum's step, and by up to 1.9 eV, or 30% of an ionisation energy."], "members": [{"member": "HfO2", "note": "Its faces have over 11 μC/cm² of uncancelled charge.", "r²SCAN+rVV10": 90.0}, {"member": "ZrO2", "note": "Its faces have over 11 μC/cm² of uncancelled charge.", "r²SCAN+rVV10": 89.0}, {"member": "Hf0.5Zr0.5O2", "note": "Its faces have over 11 μC/cm² of uncancelled charge.", "r²SCAN+rVV10": 91.0}]}]}